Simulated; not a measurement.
{"formula": "C6H4Cl2CuN2S", "space_group": "P2_1/m", "property": "effective masses", "method": {"name": "r²SCAN+rVV10 without spin–orbit coupling or phonons, as the bare bands' conductivity masses, averaged over each edge's carriers at 300 K", "program": "The DFT code and BoltzTraP2 26.3.1", "known_error": "We have no test on magnets or on bands as narrow as its electrons', whose masses depend strongly on the functional, and whose real carriers often hop as small polarons."}, "notes": ["The layers lie in the ab plane.", "A carrier's mass is the harmonic mean over directions.", "The distance to the next band is the least at one k-point, among the states within 0.1 eV of the edge.", "The moments are held in their order, which a real crystal may have lost at 300 K. Another order, even of nearly the same energy, can halve or double a heavy mass.", "Values are capped at 50 mₑ. A heavier mass is only rough, and the interpolation's noise can make it far too light.", "Coordinates of k are in the reciprocal axes of the conventional cell.", "The remaining notes are on the crystal's structure and ground state.", "r²SCAN binds monovalent Cu in halides too weakly against divalent Cu and the metal, by 0.3 to 0.5 eV for each Cu atom in our tests against measurement. So it makes the real CuCl, CuBr and CuI unstable, and halides with less Cu too stable.", "Without a U, the gap in r²SCAN+rVV10 of a compound with moments on an open d shell can be several times too narrow.", "r²SCAN+rVV10 can choose the wrong magnetic order, or give one to a crystal that really has none."], "caution": "Some of these results are doubtful; see the notes after them.", "structure": {"cell": {"a": 3.681, "b": 12.391, "c": 8.694, "beta": 98.87}, "sites": [["Cu", "2a", 0, 0, 0], ["C", "4f", 0.0033, 0.1342, 0.6321], ["C", "4f", 0.0316, 0.692, 0.2315], ["C", "4f", 0.0471, 0.1928, 0.5026], ["N", "4f", 0.0638, 0.6516, 0.0898], ["H", "4f", -0.0015, 0.0471, 0.6329], ["H", "4f", 0.083, 0.1511, 0.3965], ["S", "2e", 0.9037, 0.25, 0.0304], ["Cl", "4f", 0.4642, 0.0607, 0.1831]], "relaxed_in": "r²SCAN+rVV10", "starting_structure": "a measured one from the Crystallography Open Database"}, "values": {"electron_mass_mₑ": 41, "electron_masses_by_direction_mₑ": {"at 5° from [101]": 31, "at 20° from a": 46, "along b": "over 50"}, "electron_mass_within_layers_mₑ": 47, "electron_density_of_states_mass_mₑ": 16, "effective_density_of_conduction_states_at_300_K_per_cm3": 1.6e+21, "conduction_bottom_at": "zone-boundary point k = (0.5, 0.5, −0.5)", "distance_to_the_next_conduction_band_of_its_spin_eV": 0.6, "hole_mass_mₑ": 2.8, "hole_masses_by_direction_mₑ": {"along a": 0.98, "along b": 31, "normal to the ab plane": 47}, "hole_mass_within_layers_mₑ": 1.9, "hole_density_of_states_mass_mₑ": 5.3, "effective_density_of_valence_states_at_300_K_per_cm3": 3.1e+20, "valence_top_at": "Γ", "distance_to_the_next_valence_band_of_its_spin_eV": 0.01}, "ground_state": {"method": "r²SCAN+rVV10", "program": "dft", "energy_above_hull_meV_per_atom": 264, "magnetic_order": "antiferromagnetic"}, "notes_on_the_results": {"notes": ["Electrons, whose edge lies at the zone-boundary point k = (0.5, 0.5, −0.5): 30.9 mₑ at 5° from [101], 45.6 at 20° from a and 52 along b, with a harmonic mean of 40.9. Within the layers the mass runs from 43.1 mₑ along a to 52 along b, with a harmonic mean of 47.3, or 46.3 with the heavier counted as 50. Their density-of-states mass, with all bands and valleys, is 15.7 mₑ. At the edge's own wavevector, the next band of its spin lies 0.70 eV higher. Among the states within 0.1 eV of the edge, that vertical distance falls to about 0.60 eV.", "HSE06 puts the conduction bottom at zone-boundary point k = (0.5, 0, −0.5), so the electrons' masses may differ from these.", "HSE06 puts the valence top at zone-boundary point k = (0, 0, 0.5), so the holes' masses may differ from these.", "The gap of these bands, 1.22 eV, is well under HSE06's, 2.50, but HSE06 can overstate the gaps of such compounds, so either may be the nearer."]}, "run_times": {"this_property": ["r²SCAN+rVV10 single point with band energies, 6 runs (32 atoms, 96 k-points, spin-polarised): from 26 s (bands at 1 k-point) to 94 s (bands at 304 k-points) on 16 vCPUs (AMD EPYC), summing to 6.4 min.", "BoltzTraP2, band interpolation and Boltzmann transport (32 atoms, 10 bands, 602 irreducible k-points): 7 s on 4 vCPUs (AMD EPYC).", "Together these used 1.7 vCPU-hours."]}}